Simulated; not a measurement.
{"formula": "BaSrPdF6", "space_group": "Aea2", "property": "elastic stiffness", "method": {"name": "r²SCAN, from the stresses under strains of about 1% with the atoms relaxed, at 0 K", "program": "dft", "known_error": "In our tests of r²SCAN on semiconductors and insulators without moments, the bulk modulus was typically 6% from the measured one (167 crystals), and the shear modulus 4%, mostly too high (57)."}, "notes": ["The constants are the independent ones, in Voigt's notation, with x along a and y in the plane of a and b.", "The first three moduli are a polycrystal's, as Hill's means of Reuss's and Voigt's bounds, and they give the sound speeds and the Debye temperature. The hydrostatic bulk modulus is a single crystal's, in the limit of zero pressure. The minimum conductivity is Cahill's estimate of what vibrations alone would carry in the same solid fully disordered, at high temperature, and isn't the crystal's.", "An elastically stable crystal can still have unstable vibrations.", "The remaining notes are on the crystal's structure and ground state.", "In our tests on compounds of Rh, Ir, Pd, Pt or Au with oxygen or a halogen, the gap in r²SCAN was typically 30 to 50% narrower than HSE06's, which may itself be too wide."], "structure": {"cell": {"a": 5.979, "b": 5.985, "c": 16.951}, "sites": [["Ba", "4a", 0, 0, 0], ["Sr", "4a", 0, 0, 0.3238], ["Pd", "4a", 0, 0, 0.6678], ["F", "8b", 0.1621, 0.1617, 0.5837], ["F", "8b", 0.165, 0.1646, 0.751], ["F", "8b", 0.2479, 0.2572, 0.4066]], "relaxed_in": "r²SCAN", "starting_structure": "a calculated one from the Materials Project"}, "values": {"bulk_modulus_GPa": 65.5, "shear_modulus_GPa": 21.4, "young_modulus_GPa": 57.9, "poisson_ratio": 0.35, "elastically_stable": true, "elastic_constants_GPa": {"C11": 83.7, "C12": 52.2, "C13": 52.5, "C22": 83.4, "C23": 52.7, "C33": 113, "C44": 20.7, "C55": 20.1, "C66": 27.4}, "density_g_per_cm3": 4.88, "hydrostatic_bulk_modulus_GPa": 64.8, "bulk_modulus_bounds_GPa": [64.8, 66.1], "shear_modulus_bounds_GPa": [20.9, 21.8], "universal_anisotropy_index": 0.23, "bulk_over_shear_modulus": 3.06, "young_moduli_along_x_y_z_GPa": [46.3, 45.9, 72.4], "linear_compressibilities_along_x_y_z_per_TPa": [6.14, 6.18, 3.11], "longitudinal_sound_speed_km_per_s": 4.39, "transverse_sound_speed_km_per_s": 2.09, "mean_sound_speed_km_per_s": 2.36, "debye_temperature_K": 274, "minimum_lattice_thermal_conductivity_W_per_m_K": 0.73}, "ground_state": {"method": "r²SCAN", "program": "dft", "energy_above_hull_meV_per_atom": 14, "magnetic_order": "none"}, "run_times": {"this_property": ["r²SCAN relaxation in a fixed cell for the elastic constants, 7 runs (18 atoms, 75 k-points): from 15 s (3 steps) to 27 s (4 steps) on 16 vCPUs (AMD EPYC), summing to 2.8 min."]}}